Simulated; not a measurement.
{"material": "amorphous Mg₀.₉Sm₀.₁O₁.₀₅ on Si₃Ge", "family": "amorphous insulators on silicon, germanium and other cubic channels", "design": {"channel": "Si3Ge", "host": "Mg", "guest": "Sm", "share": 0.1, "nitrogen": 0}, "what": "one periodic stack of amorphous Mg₀.₉Sm₀.₁O₁.₀₅ and Si₃Ge(001), with two interfaces", "formula": "Mg59Sm6Ge24O84Si64", "method": "A stack is periodic, with two abrupt interfaces on Si₃Ge(001), and has no native oxide, interlayer, hydrogen or fixed charge. The insulator has just enough extra anions to take the electrons of the faces' cut bonds. The channel is an unstrained, ordered cell of eight atoms, and not a random alloy. The insulator was melted and quenched between the faces by the learned potential PET-MAD, with every mass set to 25 u, under restraints that keep the channel whole, its back bonds free of anions, the anions apart and the film unpolarised. Then r²SCAN relaxed it for up to about eight steps at one k-point, with the channel's inner planes held, and lined up the two sides by the potentials at their atoms. The insulator's edges are medians over 6 cells of the glass alone, which PET-MAD quenched and r²SCAN relaxed. They are from PBE0 with 1/ε∞ of exact exchange, in one snapshot of PET-MAD's zero-point and 300 K vibrations. The channel's edges are HSE06's at r²SCAN's lattice, with the valence edge raised as spin–orbit coupling raises r²SCAN's. The code is our DFT code, but for the channel's lattice and spin–orbit shift and the glass's ε∞, which are VASP's.", "check_against_measurements": {"summary": "This method failed its check, against internal photoemission from one group on 12 channels and photoemission from seven groups on silicon. Between channels, a change in the insulator's conduction edge over the channel's valence edge was 0.68 eV off (root mean square), where 0.5 was allowed and predicting no change gives 0.70. A change of insulator was 0.69 eV off for electrons, against 0.64, and 0.87 for holes, against 0.92. Without silica, both were about twice as far off as predicting no change. Against internal photoemission, the conduction edges of insulators other than silica lay 0.5 eV too low on silicon, on average, and 0.5 eV too high on germanium. Barriers for holes were 0.7 eV too high on average, and Al₂O₃'s and HfO₂'s on silicon 0.9 to 2.3 eV too high. Nine of the alloy channels weren't compared, SiGe among them. The channel's gap, which the barrier for electrons subtracts, is unchecked, as are the density, the permittivity and the bonds.", "properties": {}}, "known_limit": "Where our DFT code holds a lanthanide's 4f shell in the core, it uses pslibrary's PAW files with an added f projector. That projector was set by agreement with VASP, so a repeat in VASP isn't wholly independent.", "caveats": ["The potential feels no long-range field, and it sets where the ions near the interface end up, and so the interface's dipole. Melting eight pairs again in r²SCAN moved their mean barriers by up to 0.7 eV, and the standard errors leave that out.", "A stack has a gap if r²SCAN gives it over 0.3 eV at its one k-point. The others are averaged in, and the mean is unsound if they are the majority.", "The learned potential treated Sm as Y. DFT has Sm with its 4f shell in the core, so the edges leave out any 4f levels.", "By our own rule, a cell is partly crystallised if its cations' strongest Bragg peak is over half a perfect crystal's. Glassy ones have 0.15 to 0.4 of it, and some lie between.", "The hybrid's gaps of these glasses can miss those of real films by about 2 eV either way. Silica's is 9.9 eV against a measured 8.9 (Afanas'ev and Stesmans, 2000)."], "against_photoemission": "This very pair wasn't compared. In the check's MgO on Si, the insulator's conduction edge over the channel's valence edge is 0.80 eV below one group's measured value, and the barrier for holes is 0.31 eV above what follows from that group's gap of the insulator. This design may miss by another amount.", "this_stack": {"electron_barrier_ev": 1.812, "hole_barrier_ev": 2.924, "r2scan_gap_at_one_k_point_ev": 1.206}, "mean_of_all_stacks": {"electron_barrier_ev": 1.698, "hole_barrier_ev": 3.036, "percent_with_a_gap": 100.0}, "partly_crystallised": false, "strongest_bragg_peak_of_the_cations": 0.223, "mean_atom_of_the_channel_faces": {"bonds_to_insulator_anions": 2.0, "bonds_to_insulator_cations": 0.188, "bonds_along_the_face": 0.0, "share_with_under_four_bonds": 0.0}, "largest_force_left_ev_angstrom": 0.073, "quench_ps": 13.8, "structure_from_learned_potential": {"lattice_angstrom": [[10.99, 0.0, 0.0], [0.0, 10.99, 0.0], [0.0, 0.0, 31.311]], "sites_fractional": [["Si", 0.985, 0.9775, 0.4438], ["Si", 0.2777, 0.2578, 0.4402], ["Si", 0.0143, 0.5271, 0.4407], ["Si", 0.2356, 0.7208, 0.4414], ["Si", 0.5274, 0.0281, 0.436], ["Si", 0.7386, 0.2334, 0.4366], ["Si", 0.4713, 0.4809, 0.4443], ["Si", 0.7597, 0.782, 0.4386], ["Ge", 0.1205, 0.3692, 0.4007], ["Si", 0.3837, 0.1303, 0.3936], ["Ge", 0.126, 0.8691, 0.3993], ["Si", 0.3749, 0.6204, 0.3965], ["Ge", 0.6187, 0.3774, 0.3986], ["Si", 0.8841, 0.1231, 0.3973], ["Ge", 0.6222, 0.8782, 0.3923], ["Si", 0.8735, 0.6338, 0.3976], ["Si", 0.0008, 0.2494, 0.3525], ["Ge", 0.2503, 0.9995, 0.353], ["Si", 0.9997, 0.751, 0.3517], ["Ge", 0.2477, 0.4956, 0.3521], ["Si", 0.503, 0.2541, 0.3499], ["Ge", 0.7554, 0.0051, 0.3501], ["Si", 0.496, 0.7467, 0.3514], ["Ge", 0.7502, 0.5031, 0.3533], ["Si", 0.1236, 0.1264, 0.3071], ["Si", 0.3764, 0.3736, 0.3071], ["Si", 0.1236, 0.6264, 0.3071], ["Si", 0.3764, 0.8736, 0.3071], ["Si", 0.6236, 0.1264, 0.3071], ["Si", 0.8764, 0.3736, 0.3071], ["Si", 0.6236, 0.6264, 0.3071], ["Si", 0.8764, 0.8736, 0.3071], ["Si", 0.9986, 0.0014, 0.2642], ["Si", 0.2514, 0.2486, 0.2642], ["Si", 0.9986, 0.5014, 0.2642], ["Si", 0.2514, 0.7486, 0.2642], ["Si", 0.4986, 0.0014, 0.2642], ["Si", 0.7514, 0.2486, 0.2642], ["Si", 0.4986, 0.5014, 0.2642], ["Si", 0.7514, 0.7486, 0.2642], ["Ge", 0.1236, 0.3736, 0.2203], ["Si", 0.3764, 0.1264, 0.2203], ["Ge", 0.1236, 0.8736, 0.2203], ["Si", 0.3764, 0.6264, 0.2203], ["Ge", 0.6236, 0.3736, 0.2203], ["Si", 0.8764, 0.1264, 0.2203], ["Ge", 0.6236, 0.8736, 0.2203], ["Si", 0.8764, 0.6264, 0.2203], ["Si", 0.9986, 0.2486, 0.1755], ["Ge", 0.2514, 0.0014, 0.1755], ["Si", 0.9986, 0.7486, 0.1755], ["Ge", 0.2514, 0.5014, 0.1755], ["Si", 0.4986, 0.2486, 0.1755], ["Ge", 0.7514, 0.0014, 0.1755], ["Si", 0.4986, 0.7486, 0.1755], ["Ge", 0.7514, 0.5014, 0.1755], ["Si", 0.1236, 0.1264, 0.1316], ["Si", 0.3764, 0.3736, 0.1316], ["Si", 0.1236, 0.6264, 0.1316], ["Si", 0.3764, 0.8736, 0.1316], ["Si", 0.6236, 0.1264, 0.1316], ["Si", 0.8764, 0.3736, 0.1316], ["Si", 0.6236, 0.6264, 0.1316], ["Si", 0.8764, 0.8736, 0.1316], ["Si", 0.0033, 0.9972, 0.088], ["Si", 0.2564, 0.2473, 0.09], ["Si", 0.9969, 0.5, 0.0881], ["Si", 0.2523, 0.7501, 0.0866], ["Si", 0.5027, 0.9937, 0.0893], ["Si", 0.7548, 0.2537, 0.0886], ["Si", 0.4999, 0.4996, 0.0874], ["Si", 0.7487, 0.7501, 0.0871], ["Ge", 0.1264, 0.3678, 0.0472], ["Si", 0.3861, 0.1248, 0.0482], ["Ge", 0.1231, 0.87, 0.0402], ["Si", 0.3821, 0.6284, 0.0426], ["Ge", 0.6285, 0.3756, 0.0428], ["Si", 0.8891, 0.1351, 0.047], ["Ge", 0.6174, 0.8679, 0.0407], ["Si", 0.8733, 0.6261, 0.0435], ["Si", 0.0356, 0.2265, 0.0001], ["Ge", 0.2512, 0.0174, 0.0008], ["Si", 0.0096, 0.7243, 0.9974], ["Ge", 0.2276, 0.5189, 0.003], ["Si", 0.5283, 0.2219, 0.0039], ["Ge", 0.7453, 0.0229, 0.007], ["Si", 0.511, 0.7257, 0.9916], ["Ge", 0.7341, 0.5233, 0.9939], ["O", 0.4754, 0.981, 0.4819], ["O", 0.6319, 0.128, 0.9871], ["O", 0.1203, 0.847, 0.8115], ["Mg", 0.4761, 0.9747, 0.7539], ["Mg", 0.4247, 0.6353, 0.7561], ["O", 0.7869, 0.4956, 0.9417], ["Mg", 0.9695, 0.1153, 0.8525], ["Mg", 0.1516, 0.2747, 0.688], ["Sm", 0.3241, 0.6358, 0.5583], ["O", 0.4817, 0.7651, 0.5497], ["Mg", 0.1338, 0.8745, 0.621], ["O", 0.9099, 0.0202, 0.8011], ["Mg", 0.1802, 0.877, 0.8691], ["O", 0.7404, 0.6105, 0.6434], ["Mg", 0.7365, 0.0499, 0.9043], ["O", 0.1212, 0.6286, 0.4555], ["Mg", 0.3813, 0.3696, 0.9264], ["O", 0.5837, 0.7254, 0.8674], ["Mg", 0.4944, 0.0907, 0.8447], ["O", 0.2384, 0.6861, 0.7569], ["O", 0.2164, 0.4479, 0.811], ["O", 0.7811, 0.3485, 0.6499], ["Sm", 0.1248, 0.6225, 0.8143], ["Mg", 0.1586, 0.3253, 0.7727], ["O", 0.2585, 0.4826, 0.9481], ["Mg", 0.1072, 0.3894, 0.5795], ["O", 0.9911, 0.7741, 0.534], ["O", 0.7597, 0.5389, 0.7366], ["Mg", 0.4071, 0.8834, 0.5888], ["O", 0.1912, 0.5005, 0.5346], ["O", 0.63, 0.0505, 0.6221], ["O", 0.8127, 0.8899, 0.8835], ["O", 0.0564, 0.9356, 0.7189], ["O", 0.2395, 0.8086, 0.5758], ["O", 0.073, 0.3622, 0.6412], ["Mg", 0.3433, 0.6275, 0.9119], ["O", 0.5998, 0.3115, 0.7364], ["Mg", 0.6798, 0.1836, 0.7746], ["O", 0.9631, 0.2837, 0.5623], ["Sm", 0.7631, 0.6913, 0.8925], ["O", 0.1031, 0.166, 0.8023], ["O", 0.2927, 0.0013, 0.7593], ["O", 0.2008, 0.698, 0.8834], ["O", 0.4117, 0.2309, 0.8149], ["O", 0.2401, 0.8255, 0.6709], ["O", 0.1025, 0.0221, 0.579], ["Mg", 0.0728, 0.9902, 0.7773], ["O", 0.4327, 0.7588, 0.949], ["Mg", 0.812, 0.6377, 0.7889], ["O", 0.9644, 0.5389, 0.7879], ["O", 0.4903, 0.2866, 0.6459], ["Mg", 0.0408, 0.6333, 0.9072], ["Mg", 0.825, 0.4833, 0.61], ["Mg", 0.9181, 0.9639, 0.679], ["O", 0.8173, 0.9945, 0.9592], ["Mg", 0.9227, 0.7334, 0.5904], ["O", 0.7934, 0.1164, 0.7313], ["Mg", 0.0437, 0.6035, 0.5269], ["O", 0.0711, 0.0053, 0.8919], ["Mg", 0.118, 0.7525, 0.7111], ["Mg", 0.335, 0.3713, 0.8455], ["O", 0.9431, 0.6941, 0.8583], ["Mg", 0.4358, 0.3459, 0.7635], ["O", 0.5091, 0.5208, 0.4916], ["Mg", 0.8902, 0.4352, 0.8335], ["Mg", 0.5507, 0.5607, 0.846], ["O", 0.9958, 0.4536, 0.8869], ["O", 0.7793, 0.2757, 0.4843], ["O", 0.2565, 0.2734, 0.8945], ["Mg", 0.8698, 0.345, 0.9198], ["Mg", 0.6786, 0.4327, 0.781], ["Mg", 0.4965, 0.7995, 0.4914], ["Mg", 0.2898, 0.3589, 0.5205], ["Mg", 0.5782, 0.4207, 0.5402], ["Sm", 0.6929, 0.1771, 0.6745], ["O", 0.7328, 0.5352, 0.8355], ["Sm", 0.6208, 0.6794, 0.589], ["O", 0.3069, 0.7607, 0.4843], ["Mg", 0.9813, 0.1099, 0.5421], ["O", 0.4805, 0.5159, 0.5824], ["Mg", 0.9424, 0.923, 0.9254], ["Mg", 0.3666, 0.6921, 0.6617], ["Mg", 0.8473, 0.7163, 0.679], ["O", 0.4254, 0.4881, 0.883], ["O", 0.8454, 0.1922, 0.8888], ["Mg", 0.2886, 0.8376, 0.7848], ["Mg", 0.7815, 0.9893, 0.5981], ["O", 0.5436, 0.2324, 0.5389], ["O", 0.8685, 0.8816, 0.4545], ["Mg", 0.929, 0.2568, 0.6268], ["O", 0.2706, 0.201, 0.4886], ["O", 0.2953, 0.2936, 0.7289], ["Mg", 0.4063, 0.1134, 0.519], ["O", 0.97, 0.8231, 0.6409], ["Mg", 0.511, 0.1662, 0.598], ["O", 0.7377, 0.4787, 0.5564], ["Mg", 0.2743, 0.1132, 0.8091], ["Mg", 0.9235, 0.2013, 0.765], ["Mg", 0.606, 0.8445, 0.8207], ["Sm", 0.6322, 0.4809, 0.6864], ["O", 0.0036, 0.6173, 0.6943], ["O", 0.986, 0.5598, 0.5905], ["O", 0.9568, 0.4927, 0.4867], ["O", 0.4698, 0.5856, 0.6979], ["Mg", 0.0917, 0.5455, 0.6447], ["O", 0.6851, 0.7709, 0.4833], ["Mg", 0.9075, 0.8574, 0.8317], ["Mg", 0.5973, 0.9164, 0.6661], ["O", 0.3082, 0.9907, 0.9491], ["Mg", 0.4433, 0.9198, 0.9155], ["O", 0.7684, 0.8046, 0.7942], ["O", 0.4598, 0.2808, 0.9655], ["O", 0.2672, 0.5659, 0.6277], ["O", 0.2722, 0.3012, 0.5798], ["Mg", 0.7772, 0.9503, 0.7578], ["O", 0.6284, 0.6442, 0.9763], ["O", 0.601, 0.0289, 0.7956], ["O", 0.1094, 0.6208, 0.9831], ["O", 0.0018, 0.3074, 0.9592], ["O", 0.813, 0.0389, 0.5387], ["O", 0.3836, 0.0545, 0.5769], ["O", 0.0433, 0.0136, 0.4895], ["O", 0.5689, 0.0172, 0.8921], ["Mg", 0.1254, 0.3722, 0.9177], ["O", 0.1363, 0.1279, 0.982], ["O", 0.7662, 0.8133, 0.5785], ["O", 0.6386, 0.1226, 0.4523], ["O", 0.4998, 0.7946, 0.6348], ["O", 0.3214, 0.9995, 0.8588], ["O", 0.0249, 0.3171, 0.7315], ["Mg", 0.8601, 0.3878, 0.5232], ["O", 0.3593, 0.381, 0.455], ["O", 0.2383, 0.1273, 0.6638], ["Mg", 0.939, 0.4785, 0.7296], ["Mg", 0.2248, 0.9838, 0.7003], ["O", 0.8698, 0.0959, 0.6409], ["O", 0.5013, 0.4976, 0.7898], ["Mg", 0.3748, 0.4126, 0.6188], ["Mg", 0.2345, 0.1317, 0.5999], ["O", 0.5176, 0.0511, 0.7005], ["Mg", 0.2244, 0.0998, 0.9079], ["Mg", 0.8267, 0.8593, 0.5203], ["O", 0.8046, 0.3053, 0.7968], ["O", 0.9586, 0.7575, 0.9497], ["Mg", 0.3984, 0.1885, 0.689], ["Mg", 0.6893, 0.1473, 0.5167], ["O", 0.4652, 0.8064, 0.7794], ["Mg", 0.1277, 0.8926, 0.5332], ["O", 0.7629, 0.8745, 0.6964]]}, "structure_after_r2scan": {"lattice_angstrom": [[10.99, 0.0, 0.0], [0.0, 10.99, 0.0], [0.0, 0.0, 31.311]], "sites_fractional": [["Si", 0.9806, 0.9764, 0.4427], ["Si", 0.2771, 0.2589, 0.4383], ["Si", 0.0101, 0.5252, 0.4393], ["Si", 0.232, 0.717, 0.4392], ["Si", 0.5237, 0.0255, 0.4341], ["Si", 0.7344, 0.2306, 0.4356], ["Si", 0.4702, 0.4798, 0.4426], ["Si", 0.7577, 0.7798, 0.437], ["Ge", 0.1174, 0.3671, 0.4005], ["Si", 0.382, 0.1302, 0.3923], ["Ge", 0.124, 0.8696, 0.3991], ["Si", 0.3732, 0.6187, 0.3952], ["Ge", 0.6182, 0.3764, 0.3979], ["Si", 0.8824, 0.1234, 0.3971], ["Ge", 0.6195, 0.8757, 0.3913], ["Si", 0.872, 0.6328, 0.3965], ["Si", 0.9993, 0.2482, 0.3517], ["Ge", 0.2491, 0.9986, 0.3523], ["Si", 0.999, 0.7508, 0.3512], ["Ge", 0.2459, 0.4933, 0.3516], ["Si", 0.5028, 0.2537, 0.3493], ["Ge", 0.7546, 0.0045, 0.3499], ["Si", 0.4942, 0.7446, 0.3504], ["Ge", 0.7495, 0.5023, 0.3524], ["Si", 0.1236, 0.1264, 0.3071], ["Si", 0.3764, 0.3736, 0.3071], ["Si", 0.1236, 0.6264, 0.3071], ["Si", 0.3764, 0.8736, 0.3071], ["Si", 0.6236, 0.1264, 0.3071], ["Si", 0.8764, 0.3736, 0.3071], ["Si", 0.6236, 0.6264, 0.3071], ["Si", 0.8764, 0.8736, 0.3071], ["Si", 0.9986, 0.0014, 0.2642], ["Si", 0.2514, 0.2486, 0.2642], ["Si", 0.9986, 0.5014, 0.2642], ["Si", 0.2514, 0.7486, 0.2642], ["Si", 0.4986, 0.0014, 0.2642], ["Si", 0.7514, 0.2486, 0.2642], ["Si", 0.4986, 0.5014, 0.2642], ["Si", 0.7514, 0.7486, 0.2642], ["Ge", 0.1236, 0.3736, 0.2203], ["Si", 0.3764, 0.1264, 0.2203], ["Ge", 0.1236, 0.8736, 0.2203], ["Si", 0.3764, 0.6264, 0.2203], ["Ge", 0.6236, 0.3736, 0.2203], ["Si", 0.8764, 0.1264, 0.2203], ["Ge", 0.6236, 0.8736, 0.2203], ["Si", 0.8764, 0.6264, 0.2203], ["Si", 0.9986, 0.2486, 0.1755], ["Ge", 0.2514, 0.0014, 0.1755], ["Si", 0.9986, 0.7486, 0.1755], ["Ge", 0.2514, 0.5014, 0.1755], ["Si", 0.4986, 0.2486, 0.1755], ["Ge", 0.7514, 0.0014, 0.1755], ["Si", 0.4986, 0.7486, 0.1755], ["Ge", 0.7514, 0.5014, 0.1755], ["Si", 0.1236, 0.1264, 0.1316], ["Si", 0.3764, 0.3736, 0.1316], ["Si", 0.1236, 0.6264, 0.1316], ["Si", 0.3764, 0.8736, 0.1316], ["Si", 0.6236, 0.1264, 0.1316], ["Si", 0.8764, 0.3736, 0.1316], ["Si", 0.6236, 0.6264, 0.1316], ["Si", 0.8764, 0.8736, 0.1316], ["Si", 0.0019, 0.9977, 0.0885], ["Si", 0.2547, 0.2485, 0.0903], ["Si", 0.9955, 0.5007, 0.0885], ["Si", 0.2508, 0.7506, 0.0868], ["Si", 0.5004, 0.9953, 0.0887], ["Si", 0.7538, 0.2545, 0.0893], ["Si", 0.4989, 0.5003, 0.088], ["Si", 0.7456, 0.7517, 0.0871], ["Ge", 0.123, 0.3674, 0.0477], ["Si", 0.3828, 0.1277, 0.0479], ["Ge", 0.1194, 0.8699, 0.0405], ["Si", 0.3785, 0.6264, 0.043], ["Ge", 0.6267, 0.3763, 0.0442], ["Si", 0.8848, 0.1334, 0.048], ["Ge", 0.614, 0.8685, 0.0396], ["Si", 0.8699, 0.6264, 0.0444], ["Si", 0.0291, 0.226, 0.0017], ["Ge", 0.2451, 0.019, 0.0027], ["Si", 0.0067, 0.7222, 0.9986], ["Ge", 0.2248, 0.516, 0.0037], ["Si", 0.5262, 0.226, 0.0044], ["Ge", 0.742, 0.0246, 0.0072], ["Si", 0.506, 0.7234, 0.9922], ["Ge", 0.7304, 0.5231, 0.9958], ["O", 0.4718, 0.9784, 0.48], ["O", 0.6294, 0.1311, 0.9884], ["O", 0.1115, 0.8366, 0.8115], ["Mg", 0.4572, 0.9627, 0.7526], ["Mg", 0.4019, 0.6189, 0.7531], ["O", 0.7797, 0.4902, 0.9436], ["Mg", 0.96, 0.1057, 0.8522], ["Mg", 0.135, 0.2637, 0.6872], ["Sm", 0.3124, 0.6311, 0.555], ["O", 0.4744, 0.7665, 0.5467], ["Mg", 0.1248, 0.8703, 0.6208], ["O", 0.896, 0.0071, 0.8013], ["Mg", 0.1692, 0.8667, 0.8689], ["O", 0.7306, 0.6005, 0.6423], ["Mg", 0.7265, 0.0506, 0.9044], ["O", 0.1182, 0.6245, 0.4534], ["Mg", 0.3708, 0.3621, 0.9265], ["O", 0.5606, 0.7155, 0.8641], ["Mg", 0.4812, 0.0785, 0.8457], ["O", 0.2181, 0.6719, 0.7543], ["O", 0.2066, 0.4299, 0.809], ["O", 0.7694, 0.3371, 0.647], ["Sm", 0.1083, 0.6069, 0.8145], ["Mg", 0.1419, 0.3079, 0.7723], ["O", 0.251, 0.4774, 0.9489], ["Mg", 0.0941, 0.3839, 0.5788], ["O", 0.984, 0.7684, 0.5326], ["O", 0.7434, 0.5229, 0.7368], ["Mg", 0.3988, 0.88, 0.5871], ["O", 0.1752, 0.4899, 0.5315], ["O", 0.6115, 0.0364, 0.6192], ["O", 0.7971, 0.8853, 0.8852], ["O", 0.0386, 0.9256, 0.7191], ["O", 0.2298, 0.8091, 0.5749], ["O", 0.0583, 0.3535, 0.6406], ["Mg", 0.3335, 0.6212, 0.9115], ["O", 0.58, 0.2929, 0.7362], ["Mg", 0.6598, 0.1658, 0.7747], ["O", 0.9499, 0.2787, 0.5611], ["Sm", 0.7403, 0.6813, 0.894], ["O", 0.0904, 0.1524, 0.8036], ["O", 0.2754, 0.9896, 0.7594], ["O", 0.1869, 0.6892, 0.8848], ["O", 0.3975, 0.2174, 0.8154], ["O", 0.2262, 0.8182, 0.6709], ["O", 0.0868, 0.0177, 0.5785], ["Mg", 0.0594, 0.9775, 0.7779], ["O", 0.4286, 0.7555, 0.9492], ["Mg", 0.7966, 0.6206, 0.7899], ["O", 0.9449, 0.5168, 0.7887], ["O", 0.4736, 0.2773, 0.6447], ["Mg", 0.0243, 0.6283, 0.907], ["Mg", 0.8151, 0.4737, 0.6091], ["Mg", 0.9053, 0.9514, 0.6769], ["O", 0.8148, 0.0025, 0.9589], ["Mg", 0.9162, 0.7274, 0.5897], ["O", 0.7758, 0.0999, 0.732], ["Mg", 0.0311, 0.5966, 0.526], ["O", 0.0602, 0.9959, 0.8921], ["Mg", 0.1002, 0.7425, 0.7088], ["Mg", 0.3194, 0.3564, 0.846], ["O", 0.9245, 0.6859, 0.8581], ["Mg", 0.4167, 0.3314, 0.7636], ["O", 0.5108, 0.5206, 0.4896], ["Mg", 0.8687, 0.4135, 0.8343], ["Mg", 0.532, 0.5485, 0.8434], ["O", 0.9849, 0.448, 0.8869], ["O", 0.7716, 0.2716, 0.4836], ["O", 0.2437, 0.2651, 0.8966], ["Mg", 0.8611, 0.3405, 0.9213], ["Mg", 0.6606, 0.4161, 0.78], ["Mg", 0.4927, 0.7963, 0.4884], ["Mg", 0.2778, 0.3511, 0.5206], ["Mg", 0.5685, 0.4116, 0.5382], ["Sm", 0.6766, 0.1649, 0.6739], ["O", 0.7136, 0.5191, 0.8357], ["Sm", 0.6145, 0.6677, 0.5848], ["O", 0.3049, 0.7544, 0.482], ["Mg", 0.9684, 0.1059, 0.5413], ["O", 0.4652, 0.5016, 0.5793], ["Mg", 0.9308, 0.9162, 0.9257], ["Mg", 0.3492, 0.6852, 0.6596], ["Mg", 0.8342, 0.7046, 0.6782], ["O", 0.4098, 0.4784, 0.8817], ["O", 0.8387, 0.1927, 0.8871], ["Mg", 0.2707, 0.822, 0.7814], ["Mg", 0.7661, 0.9826, 0.596], ["O", 0.5331, 0.2252, 0.5369], ["O", 0.8648, 0.8803, 0.4529], ["Mg", 0.9164, 0.2458, 0.6254], ["O", 0.265, 0.1988, 0.4861], ["O", 0.2782, 0.2796, 0.7281], ["Mg", 0.3964, 0.1065, 0.517], ["O", 0.9648, 0.8093, 0.6412], ["Mg", 0.4965, 0.159, 0.5963], ["O", 0.7267, 0.4739, 0.5552], ["Mg", 0.2613, 0.0982, 0.8102], ["Mg", 0.9041, 0.1857, 0.765], ["Mg", 0.5853, 0.8251, 0.8151], ["Sm", 0.6128, 0.4688, 0.6846], ["O", 0.9866, 0.604, 0.6943], ["O", 0.9746, 0.5518, 0.5887], ["O", 0.9459, 0.4914, 0.4843], ["O", 0.4457, 0.5738, 0.695], ["Mg", 0.077, 0.5364, 0.6445], ["O", 0.6838, 0.7658, 0.4818], ["Mg", 0.8849, 0.8481, 0.8325], ["Mg", 0.5804, 0.9027, 0.6644], ["O", 0.2997, 0.9899, 0.9511], ["Mg", 0.4315, 0.9206, 0.9167], ["O", 0.753, 0.7897, 0.793], ["O", 0.4682, 0.2946, 0.9658], ["O", 0.2498, 0.5589, 0.6253], ["O", 0.2571, 0.2943, 0.5792], ["Mg", 0.7682, 0.9334, 0.7559], ["O", 0.6233, 0.6412, 0.9766], ["O", 0.5794, 0.0115, 0.7959], ["O", 0.1054, 0.6175, 0.9855], ["O", 0.9924, 0.3052, 0.9607], ["O", 0.8018, 0.0333, 0.5369], ["O", 0.3684, 0.0502, 0.5745], ["O", 0.0358, 0.0114, 0.489], ["O", 0.5563, 0.0246, 0.8961], ["Mg", 0.1147, 0.3691, 0.9188], ["O", 0.13, 0.1284, 0.9835], ["O", 0.7624, 0.8084, 0.5771], ["O", 0.6358, 0.1185, 0.45], ["O", 0.4843, 0.7824, 0.6324], ["O", 0.3114, 0.9898, 0.8611], ["O", 0.007, 0.3, 0.7311], ["Mg", 0.8507, 0.3857, 0.5219], ["O", 0.3586, 0.3803, 0.4539], ["O", 0.2212, 0.1162, 0.6625], ["Mg", 0.9219, 0.4636, 0.7295], ["Mg", 0.208, 0.9753, 0.7005], ["O", 0.8569, 0.0838, 0.6389], ["O", 0.4855, 0.4856, 0.787], ["Mg", 0.3591, 0.4058, 0.6181], ["Mg", 0.22, 0.1254, 0.5988], ["O", 0.497, 0.0362, 0.6987], ["Mg", 0.2108, 0.0914, 0.9092], ["Mg", 0.8211, 0.8551, 0.5192], ["O", 0.7835, 0.2878, 0.7964], ["O", 0.9535, 0.7538, 0.9511], ["Mg", 0.382, 0.1778, 0.6878], ["Mg", 0.6799, 0.1425, 0.5151], ["O", 0.4464, 0.7907, 0.7749], ["Mg", 0.1167, 0.8912, 0.5333], ["O", 0.7493, 0.8629, 0.6942]]}, "definitions": "The barrier for holes is the channel's valence edge less the insulator's, and that for electrons is the insulator's conduction edge less the channel's. By our own rule, the glass's valence edge passes over one filled level for every 20 anions, which in oxides usually puts it 0.2 to 0.7 eV under the highest, and with nitrogen can put it further. Its conduction edge passes over up to as many empty levels that are spread over fewer than ten atoms.", "run_times": ["r²SCAN and HSE06 on the channel's crystal in our DFT code (8 atoms): 120 s on 16 vCPUs (Intel Xeon).", "melt, quench and vibrations of the glass with PET-MAD, 6 runs (125 atoms): 2,139 to 2,365 s each on 4 vCPUs (AMD EPYC).", "r²SCAN relaxation of the glass in our DFT code, 6 runs (125 atoms): 99 to 243 s each on 16 vCPUs (AMD EPYC).", "levels of the glass in our DFT code, once with HSE06 and twice with dielectric-dependent PBE0, 6 runs (125 atoms): 297 to 491 s each on 16 vCPUs (AMD EPYC, Intel Xeon).", "melt and quench of the insulator on the channel with PET-MAD, 10 runs (237 atoms): 718 to 1,491 s each on 16 vCPUs (AMD EPYC, Intel Xeon).", "r²SCAN relaxation of the stack in our DFT code, 10 runs (237 atoms): 140 to 295 s each on 16 vCPUs (AMD EPYC)."]}